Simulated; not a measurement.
{"formula": "NaSiH3", "space_group": "Pnma", "property": "relaxed structure and formation energy", "method": {"name": "r²SCAN", "program": "dft", "known_error": "On compounds other than oxides and halides in our tests, it missed measured formation enthalpies by 0.06 eV per atom and volumes by 1.6% on average. Its competing phases and elements may have used any of our builds. Put on one zero, their energies agreed within 0.13 meV per atom in nine of ten, but about one magnetic run in fifty ended in another state."}, "notes": ["A learned potential took the relaxation's first steps, and DFT finished it. No distortion of lower symmetry was looked for, except any that an order of spins or orbitals brings, so the crystal may be unstable against one.", "The hull is built from a list of measured and predicted phases of these elements, in the same method. Most of those were relaxed by a learned potential and then loosely by DFT, which in a few left the potential's cell as it was.", "The formation energy leaves out zero-point energy, which matters with so much hydrogen.", "A label such as H1 counts that element's sites, in the structure's order.", "The formation energy is relative to bcc Na, diamond Si and H₂ molecules.", "Our list of phases has no other structure of this formula, so none was compared.", "The gap in r²SCAN is typically 20 to 30% too narrow, by our tests."], "structure": {"cell": {"a": 8.494, "b": 4.917, "c": 6.091}, "sites": [["Na", "4c", 0.1641, 0.25, 0.1678], ["Si", "4c", 0.0661, 0.25, 0.6574], ["H", "4c", 0.3971, 0.25, 0.7573], ["H", "8d", 0.1192, 0.0223, 0.816]], "relaxed_in": "r²SCAN", "before_relaxation": {"source": "a guess, made by putting other elements into another crystal's structure, and relaxing or resizing it with learned potentials", "space_group": "Pnma", "cell": {"a": 8.43, "b": 4.955, "c": 6.111}, "sites": [["Na", "4c", 0.1751, 0.25, 0.1697], ["Si", "4c", 0.0611, 0.25, 0.6562], ["H", "4c", 0.3876, 0.25, 0.7716], ["H", "8d", 0.1074, 0.0252, 0.82]]}}, "values": {"formation_energy_eV_per_atom": -0.096, "energy_above_hull_meV_per_atom": 28, "cohesive_energy_eV_per_atom": 2.65, "band_gap_eV": 2.21, "gap_is_direct": false, "least_direct_gap_eV": 2.48, "density_g_per_cm3": 1.41, "volume_Å3_per_atom": 12.72, "magnetic_order": "none", "dimensions_of_bonding": 3, "is_polar": false, "nearest_neighbours_Å": {"Si–H": 1.53, "Na–H": 2.45}, "neighbours": {"Na": "8 H (4 at 2.45, 2 at 2.57 and 2 at 2.76 Å)", "Si": "3 H (1 at 1.53 and 2 at 1.55 Å) [SiH₃, with angles of 93 and 94°]", "H1": "1 Si at 1.53 Å and 2 Na at 2.57 Å", "H2": "1 Si at 1.55 Å and 3 Na (2 at 2.45 and 1 at 2.76 Å)"}, "shortest_distances_of_other_pairs_Å": {"Na–Si": 3.1, "Si–Si": 3.31}, "lowest_mixture_of_other_formulas": [{"formula": "Na2SiH6", "space_group": "Fm-3m", "share_of_atoms": 0.9, "formation_energy_eV_per_atom": -0.137, "structure_is_from": "Alexandria"}, {"formula": "Si", "share_of_atoms": 0.1}], "energy_above_that_mixture_meV_per_atom": 28}, "notes_on_the_results": {"notes": ["Through its 8 H, Na shares edges with 4 Na and 3 Si, and corners with 6 Na and 2 Si. Through its 3 H, Si shares edges with 3 Na, and corners with 2 Na.", "No moments survive from a start with parallel spins.", "The band gap is indirect, from Γ to a point near k = (0, 0.34, 0). The least direct gap lies at Γ. Here k is in the reciprocal axes of the conventional cell."]}, "run_times": {"relaxation_and_ground_state": ["The learned potential PET-MAD, first guess at the structure, which DFT may not use (20 atoms): 13 s on 4 vCPUs (Intel Xeon).", "r²SCAN single point (20 atoms, 36 k-points, spin-polarised): 15 s on 4 vCPUs (Intel Xeon).", "r²SCAN relaxation (20 atoms, 36 k-points, 8 steps): 18 s on 4 vCPUs (Intel Xeon).", "r²SCAN relaxation (20 atoms, 160 k-points, 2 steps): 4 s on 16 vCPUs (AMD EPYC).", "r²SCAN single point with band energies (20 atoms, 36 k-points, bands at 69 k-points): 13 s on 16 vCPUs (Intel Xeon).", "r²SCAN single point with band energies (20 atoms, 36 k-points, bands at 17 k-points): 12 s on 4 vCPUs (Intel Xeon).", "Together these used 8.4 vCPU-minutes."]}}